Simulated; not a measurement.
{"formula": "Cs2ZnPH", "space_group": "P2_1/m", "property": "effective masses", "method": {"name": "r²SCAN+rVV10 without spin–orbit coupling or phonons, as the bare bands' conductivity masses, averaged over each edge's carriers at 300 K", "program": "The DFT code and BoltzTraP2 26.3.1", "known_error": "In our tests against HSE06 with spin–orbit coupling, r²SCAN's mean masses were 8% off for the electrons of 12 semiconductors and 13% off for the holes of nine, which were mostly too light."}, "notes": ["A carrier's mass is the harmonic mean over directions.", "The distance to the next band is the least at one k-point, among the states within 0.1 eV of the edge.", "Coordinates of k are in the reciprocal axes of the conventional cell.", "The remaining notes are on the crystal's structure and ground state.", "The gap in r²SCAN+rVV10 is typically 20 to 30% too narrow, by our tests."], "caution": "Some of these results are doubtful; see the notes after them.", "values": {"electron_mass_mₑ": 0.68, "electron_masses_by_direction_mₑ": {"along b": 0.49, "along [101]": 0.65, "at 19° from [10−1]": 1.2}, "electron_density_of_states_mass_mₑ": 1.1, "effective_density_of_conduction_states_at_300_K_per_cm3": 3e+19, "conduction_bottom_at": "near k = (0.5, 0.46, −0.5)", "distance_to_the_next_conduction_band_eV": 0.0, "hole_mass_mₑ": 2.1, "hole_masses_by_direction_mₑ": {"along b": 1.4, "at 18° from [101]": 2.4, "along [10−1]": 4.2}, "hole_density_of_states_mass_mₑ": 4.4, "effective_density_of_valence_states_at_300_K_per_cm3": 2.3e+20, "valence_top_at": "near k = (0.12, 0, 0.36)", "distance_to_the_next_valence_band_eV": 0.0}, "structure": {"cell": {"a": 7.448, "b": 4.078, "c": 10.261, "beta": 110.11}, "sites": [["Cs", "2e", 0.1833, 0.25, 0.4076], ["Cs", "2e", 0.2124, 0.25, 0.9441], ["Zn", "2e", 0.5342, 0.25, 0.7531], ["P", "2e", 0.624, 0.25, 0.2825], ["H", "2e", 0.776, 0.25, 0.8169]], "relaxed_in": "r²SCAN+rVV10", "starting_structure": "a calculated one from the Alexandria database"}, "ground_state": {"method": "r²SCAN+rVV10", "program": "dft", "energy_above_hull_meV_per_atom": 28, "magnetic_order": "none"}, "notes_on_the_results": {"notes": ["HSE06 puts the valence top near k = (0.5, 0.48, −0.5), so the holes' masses may differ from these."]}, "run_times": {"this_property": ["r²SCAN+rVV10 single point with band energies, 6 runs (10 atoms, 36 k-points): from 9 s (bands at 63 k-points) to 19 s (bands at 204 k-points) on 16 vCPUs (Intel Xeon), summing to 88 s.", "r²SCAN+rVV10 single point with band energies (10 atoms, 36 k-points, bands at 2 k-points): 11 s on 4 vCPUs (Intel Xeon).", "BoltzTraP2, band interpolation and Boltzmann transport (10 atoms, 6 bands, 756 irreducible k-points): 28 s on 4 vCPUs (AMD EPYC).", "Together these used 26 vCPU-minutes."]}}